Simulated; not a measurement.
{"formula": "AgBiO2", "space_group": "C2/m", "property": "band gap under pressure", "method": {"name": "r²SCAN, from cells of slightly less and more volume with the shape and atoms relaxed, at 0 K", "program": "dft", "known_error": "In our tests of r²SCAN on nine mostly stiff crystals without moments, the gap's dE/d ln V was on average 1.0 eV from the measured one and its dE/dP 7 meV per GPa, though a soft crystal's error per GPa can be many times that."}, "notes": ["The slopes leave out spin–orbit coupling, which can change them.", "The remaining notes are on the crystal's structure and ground state.", "r²SCAN puts Cu's and Ag's filled d levels too high, so such a compound's gap is typically 0.8 to 1.5 eV too narrow, and can close.", "With spin–orbit coupling a gap in r²SCAN is usually too narrow, so it needn't be nearer the real one than the gap without."], "caution": "Some of these results are doubtful; see the notes after them.", "structure": {"cell": {"a": 12.486, "b": 3.522, "c": 6.773, "beta": 97.21}, "sites": [["Ag", "2a", 0, 0, 0], ["Ag", "2d", 0, 0.5, 0.5], ["Bi", "4i", 0.246, 0, 0.7359], ["O", "4i", 0.1572, 0, 0.1377], ["O", "4i", 0.335, 0, 0.4868]], "relaxed_in": "r²SCAN", "starting_structure": "a calculated one from the Alexandria database"}, "values": {"gap_slope_with_pressure_meV_per_GPa": -57.4, "gap_slope_with_log_volume_eV": 2.58, "least_direct_gap_slope_with_log_volume_eV": null, "hydrostatic_bulk_modulus_GPa": 44.9}, "ground_state": {"method": "r²SCAN", "program": "dft", "energy_above_hull_meV_per_atom": 51, "band_gap_eV": 1.79, "band_gap_with_spin_orbit_eV": 1.64, "magnetic_order": "none"}, "notes_on_the_results": {"notes": ["With 2% less and more volume (steps of 0.02 in ln V), and the shape and atoms relaxed, the pressure changes by +0.99 and −0.81 GPa, which is a bulk modulus of 44.9 GPa. Each 1% of volume changes a by 0.22%, b by 0.25% and c by 0.55%, and the angles too.", "The r²SCAN gap changes by −51 meV when squeezed and by +53 meV when stretched, so dE/d ln V is 2.58 eV and dE/dP is −57.4 meV per GPa.", "The least direct gap changes by −18 meV when squeezed and by +8 meV when stretched. Those make no single slope. The squeezed side alone gives a dE/d ln V of 0.89 eV and the stretched side 0.40, and neither counts as a result.", "The remaining notes are on the crystal's structure and ground state.", "Another structure of this formula, one from the Materials Project in space group P2_1/m, lies 38 meV per atom below the crystal."]}, "run_times": {"this_property": ["r²SCAN relaxation in a fixed cell, 9 runs (8 atoms, 270 k-points): from 7 s (5 steps) to 32 s (6 steps) on 16 vCPUs, summing to 2.5 min.", "r²SCAN single point with band energies, 3 runs (8 atoms, 80 k-points, bands at 45 k-points): 20 to 28 s each on 4 vCPUs (Intel Xeon), summing to 75 s.", "Together these used 46 vCPU-minutes."]}}